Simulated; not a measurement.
{"formula": "Cu2ZnSnS4", "space_group": "I-42m", "property": "point defect", "of": {"defect": "S vacancy"}, "method": {"name": "DD-RSH-CAM supercell at one k-point, with the atoms held where r²SCAN left them after a search in PBEsol, and corrected for its size", "program": "VASP 6.6.1, with our DFT code for the band gap and the permittivities, and pydefect 0.10.1 for the correction", "known_error": "Seven anion vacancies' levels were 0.2 eV from measured ones on average."}, "notes": ["Those differ slightly, which adds to the error of any difference between the runs, and can by itself fail a check.", "The remaining notes are on the crystal's structure and ground state.", "r²SCAN puts Cu's and Ag's filled d levels too high, so such a compound's gap is typically 0.6 to 1.1 eV too narrow, and can close."], "caution": "Some of these results are doubtful; see the notes after them.", "values": {"host_band_gap_eV": 1.56, "stable_charges": [0], "transition_levels": []}, "structure": {"cell": {"a": 5.404, "c": 10.855}, "sites": [["Cu", "4d", 0, 0.5, 0.25], ["Zn", "2a", 0, 0, 0], ["Sn", "2b", 0, 0, 0.5], ["S", "8i", 0.2424, 0.2424, 0.1328]], "relaxed_in": "r²SCAN", "starting_structure": "a calculated one from the Materials Project"}, "ground_state": {"method": "r²SCAN", "program": "our DFT code", "energy_above_hull_meV_per_atom": 5, "magnetic_order": "none"}, "notes_on_the_results": {"notes": ["Charges from +2 to −2 were calculated, in a supercell of 48 atoms whose images lie 10.1 Å apart. There, at one mean-value k-point, away from Γ, VASP relaxed twelve defect structures with PBEsol, and then, with r²SCAN, the best at each charge that the defect held. A relaxation stops, often at its first step in the second functional, once it is predicted to gain under 4 meV more in the first or 8 meV in the second, and that gain is counted. One that runs out of steps may have up to 50 meV left. The size correction (after Kumagai and Oba) uses a static permittivity of 10.5 to 11.2 by axis, from our DFT code's perturbation theory with r²SCAN. That functional gives this crystal a direct gap of only 0.33 eV, so the permittivity is a rough one, from a coarse k-mesh that avoids the points of high symmetry.", "VASP then ran DD-RSH-CAM on three of the defect's structures and on the perfect cell, with the atoms held. Those are the states that were stable in r²SCAN or might become so, and the hybrid hasn't tested any other charge. The valence-band top is the perfect cell's highest level, moved by r²SCAN's step from its k-point to the true top, and the gap of 1.6 eV is DD-RSH-CAM's by our DFT code. These values leave out spin–orbit coupling, which hardly changes the ground state's gap. DD-RSH-CAM's share of exact exchange falls from 100% at short range to 11% at long range, which is the inverse of the crystal's electronic permittivity, and is half way between at 0.4 Å. In our tests DD-RSH-CAM gives Cu₂O its measured gap, but makes those of CuCl, CuBr and CuI 0.5 to 0.8 eV too wide.", "The defect is neutral at every Fermi level, with no level found in the gap. No positive state was found to be stable in the gap. No negative state was found to be stable in the gap.", "Counting from the valence-band top, the study from r²SCAN's energies, in HSE06's gap of 1.2 eV, has no level in the gap.", "At a charge of 0, its 2 nearest Cu (at first 2.30 Å away) move about 0.55 Å outwards, its nearest Zn (at first 2.35 Å away) moves about 0.5 Å outwards, and its nearest Sn (at first 2.44 Å away) moves about 0.55 Å inwards.", "Another form of this crystal is 3 meV per atom lower, so this one may be unstable to a distortion that this supercell can't hold."]}, "run_times": {"this_property": ["Our DFT code, r²SCAN DFPT permittivity and Born charges with their ground state (8 atoms, 245 k-points, further k-points of its own for the field's response): 35 s on 16 vCPUs (AMD EPYC).", "Our DFT code, RPA@r²SCAN dielectric matrix at one q-point with its ground state (8 atoms, 4 k-points, 661 empty bands, 150 eV screening cutoff): 13 s on 16 vCPUs (AMD EPYC).", "Our DFT code, DD-RSH-CAM single point (8 atoms, 5×5×5 k-mesh): 60 s on 16 vCPUs (AMD EPYC).", "Our DFT code, DD-RSH-CAM's screened stand-in single point with band energies (8 atoms, 5×5×5 k-mesh, bands at 1 k-point): 63 s on 16 vCPUs (AMD EPYC).", "Our DFT code, HSE06 single point with band energies (8 atoms, 5×5×5 k-mesh, bands at 1 k-point): 46 s on 16 vCPUs (AMD EPYC).", "Our DFT code, r²SCAN single point with band energies (8 atoms, 147 k-points, bands at 4 k-points): 7 s on 4 vCPUs (AMD EPYC).", "Our DFT code, r²SCAN DFPT permittivity and Born charges with their ground state (8 atoms, 75 k-points): 5.6 min on 4 vCPUs (AMD EPYC).", "Our DFT code, r²SCAN DFPT Γ-point phonons with their ground state (8 atoms, 75 k-points): 5.6 min on 16 vCPUs (AMD EPYC).", "pydefect, finite-size charge corrections, 13 runs: 2 to 4 s each on 4 vCPUs, summing to 39 s.", "Its runs, timed or not, include those on the perfect crystal, and the semilocal search for the defect's structures."]}}